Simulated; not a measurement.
{"formula": "C12H14CdN4O6", "space_group": "P-1", "property": "Bader charges", "method": {"name": "r²SCAN+rVV10, with Bader's analysis of the density", "program": "our DFT code", "known_error": "In our tests on over 100 crystals, our DFT code's and VASP's mean charges of an element differed by 0.01 e in the median, and by about 0.3 e at most, in perchlorates, where our DFT code's match a calculation with all the electrons."}, "notes": ["Sites are numbered by element in the order of the structure's list, and are given only where an element's atoms differ by 0.05 e or more.", "A Bader charge is not an oxidation state: in a salt it's usually smaller, and in an alloy it also counts how the atoms share the space.", "Our own script averages the atoms' charges, and gives any maximum of the density on a bond between two like atoms of a non-metal or metalloid to those atoms.", "The remaining notes are on the crystal's structure and ground state.", "In a crystal of molecules, the gap in r²SCAN+rVV10 was typically 35 to 45% narrower than by G₀W₀ in our tests."], "values": {"mean_charges_e": {"Cd": 1.38, "C": 0.66, "O": -1.26, "N": -1.3, "H": 0.25}, "charges_of_unlike_sites_e": {"C1": 0.57, "C2": 0.52, "C3": 1.77, "C4": 0.57, "C5": 0.57, "C6": 0.52, "C7": -0.03, "C8": 0.57, "C9": 1.76, "C10": 0.56, "C11": 0.58, "C12": -0.03, "H1": 0.64, "H2": 0.63, "H3": 0.1, "H4": 0.05, "H5": 0.14, "H6": 0.12, "H7": 0.08, "H8": 0.12, "H9": 0.14, "H10": 0.05, "H11": 0.63, "H12": 0.05, "H13": 0.06, "H14": 0.63}, "mean_basin_volumes_Å3": {"Cd": 15.5, "C": 8.4, "O": 17.6, "N": 14.1, "H": 4.9}}, "structure": {"cell": {"a": 7.248, "b": 7.395, "c": 13.534, "alpha": 84.59, "beta": 81.69, "gamma": 79.76}, "sites": [["Cd", "2i", 0.1106, 0.1561, 0.2435], ["C", "2i", 0.0876, 0.2686, 0.5751], ["C", "2i", 0.153, 0.7351, 0.559], ["C", "2i", 0.143, 0.8435, 0.1041], ["C", "2i", 0.1461, 0.1859, 0.4844], ["C", "2i", 0.2119, 0.6522, 0.4691], ["C", "2i", 0.2127, -0.0071, 0.0322], ["C", "2i", 0.2231, 0.2661, 0.6478], ["C", "2i", 0.2688, 0.2893, 0.0044], ["C", "2i", 0.285, 0.7418, 0.635], ["C", "2i", 0.2886, 0.9607, 0.9341], ["C", "2i", 0.351, 0.2559, 0.906], ["C", "2i", 0.43, 0.4024, 0.8388], ["O", "2i", 0.1016, 0.8755, 0.1952], ["O", "2i", 0.1454, 0.456, 0.2301], ["O", "2i", 0.1334, 0.696, 0.0683], ["O", "2i", 0.2112, 0.7899, 0.7212], ["O", "2i", 0.4044, 0.0613, 0.29], ["O", "2i", 0.4584, 0.703, 0.6071], ["N", "2i", 0.028, 0.188, 0.4181], ["N", "2i", 0.0914, 0.6471, 0.4039], ["N", "2i", 0.2051, 0.1583, 0.0666], ["N", "2i", 0.3609, 0.0897, 0.8725], ["H", "2i", 0.1247, 0.5468, 0.1727], ["H", "2i", 0.1384, 0.527, 0.2892], ["H", "2i", 0.2126, 0.1491, 0.7029], ["H", "2i", 0.1885, 0.3899, 0.6889], ["H", "2i", 0.2563, 0.4246, 0.0317], ["H", "2i", 0.2919, 0.1227, 0.4647], ["H", "2i", 0.3166, 0.51, 0.8159], ["H", "2i", 0.2936, 0.8281, 0.9048], ["H", "2i", 0.3561, 0.5823, 0.4511], ["H", "2i", 0.368, 0.2515, 0.6101], ["H", "2i", 0.4579, 0.1592, 0.315], ["H", "2i", 0.519, 0.4696, 0.8771], ["H", "2i", 0.5145, 0.3459, 0.772], ["H", "2i", 0.4991, 0.0037, 0.2372]], "relaxed_in": "r²SCAN+rVV10", "starting_structure": "a measured one from the Crystallography Open Database"}, "ground_state": {"method": "r²SCAN+rVV10", "program": "our DFT code", "energy_above_hull_meV_per_atom": 175, "magnetic_order": "none"}, "notes_on_the_results": {"notes": ["The remaining notes are on the crystal's structure and ground state.", "Its volume ends 7% smaller than in the measured structure from which it began. The calculation leaves out thermal and zero-point expansion."]}, "run_times": {"this_property": ["Our DFT code, r²SCAN+rVV10 single point with Bader charges (74 atoms, 60 k-points): 65 s on 16 vCPUs (Intel Xeon)."]}}